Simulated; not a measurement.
{"formula": "Ho2Si4CN6", "space_group": "P2_1/c", "property": "band gap", "method": {"name": "HSE06, without phonons or spin–orbit coupling", "program": "our DFT code"}, "notes": ["Real 4f levels can lie within the gap, and absorb light below it.", "Coordinates of k are in the reciprocal axes of the conventional cell.", "The remaining notes are on the crystal's structure and ground state.", "Ho is calculated as trivalent, with its 4f electrons held in the core, so their moment and levels are left out. Its PAW file is pslibrary's, regenerated with an added f projector that was set by agreement with VASP."], "values": {"band_gap_eV": 4.42, "gap_type": "indirect", "valence_top_at": "zone-boundary point k = (0.5, 0, 0)", "conduction_bottom_at": "Γ", "least_direct_gap_eV": 4.46, "least_direct_gap_at": "Γ"}, "structure": {"cell": {"a": 5.901, "b": 9.9, "c": 11.839, "beta": 119.6}, "sites": [["Ho", "4e", 0.1552, 0.0877, 0.4175], ["Ho", "4e", 0.1707, 0.0669, 0.9057], ["Si", "4e", 0.1786, 0.2269, 0.6589], ["Si", "4e", 0.2974, 0.7046, 0.8234], ["Si", "4e", 0.3354, 0.7124, 0.5792], ["Si", "4e", 0.4957, 0.521, 0.2502], ["C", "4e", 0.475, 0.7089, 0.247], ["N", "4e", 0.0056, 0.2099, 0.0014], ["N", "4e", 0.021, 0.2388, 0.2466], ["N", "4e", 0.2023, 0.0532, 0.6362], ["N", "4e", 0.2561, 0.5348, 0.7769], ["N", "4e", 0.4409, 0.5445, 0.6009], ["N", "4e", 0.4598, 0.7126, 0.9902]], "relaxed_in": "r²SCAN", "starting_structure": "a calculated one from the Materials Project"}, "ground_state": {"method": "r²SCAN", "program": "our DFT code", "energy_above_hull_meV_per_atom": 0, "band_gap_eV": 3.66, "magnetic_order_without_4f_moments": "none"}, "notes_on_the_results": {"on_the_method": {"known_error": "In our tests on crystals other than halides to which it gave 4 to 6 eV, HSE06 missed 14 measured band gaps by 0.4 eV on average, nearly always too narrow, and 28 edges of absorption by as much, either way."}}, "run_times": {"this_property": ["Our DFT code, HSE06 single point with band energies (52 atoms, 8 k-points, bands at 5 k-points): 7.2 min on 16 vCPUs (AMD EPYC)."]}}